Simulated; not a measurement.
{"formula": "NiSe2Br", "space_group": "C2/m", "property": "orbital make-up of the electronic states", "method": {"name": "r²SCAN+rVV10, with Löwdin's projections of the states", "program": "our DFT code", "known_error": "In our tests on 61 crystals, our DFT code and VASP agreed within 0.05 eV on a centre and 1 point on a share nine times in ten, but another choice of orbitals often changes a share by 10 to 60% of itself, and typically moves a centre by 0.1 eV, or by 0.3 for an early metal's d and 0.7 for a metal's p."}, "notes": ["Our DFT code projects the states on free atoms' orbitals, made orthogonal by Löwdin's method, and our own script averages over energy, so counts and shares are approximate.", "A shell's centre is the mean energy of the middle 80% of its filled states, over all its element's atoms, and its marks are the means around their 10% and 90% points. Its count includes its share of the bonds, so a formally empty shell has one too.", "Energies are from the Fermi level, and states are counted down to −12 eV, or −17 for Se 4p and Br 4p. A shell may have gaps between its marks, so its centre is a mean and needn't be a level. Weight in a distant band can pull a mark far out, and the centre too.", "Densities of states are of both spins, and are converged to about 5%, except beside narrow peaks and in dips. Those at the Fermi level are averaged over about 0.1 eV, so beside a steep edge they take in its tail.", "The rest of the states lies in shells that aren't named, such as most elements' outer s, or in no orbital, as between the atoms. Most metals' empty p shells aren't projected on, so their neighbours' counts and shares take in part of that weight.", "These states are calculated without spin–orbit coupling, which would split Br 4p and Se 4p."], "values": {"filled_shells": {"Ni 3d": {"electrons_per_atom": 8.6, "centre_eV": -2.9, "lower_mark_eV": -4.5, "upper_mark_eV": -1.6}, "Se 4p": {"electrons_per_atom": 4.2, "centre_eV": -3.75, "lower_mark_eV": null, "upper_mark_eV": -1.1}, "Br 4p": {"electrons_per_atom": 5.3, "centre_eV": -2.08, "lower_mark_eV": -4.4, "upper_mark_eV": -0.5}}, "states_at_the_fermi_level_per_eV_per_atom": 0.41, "mean_states_per_eV_per_atom_in_ranges_from_the_fermi_level": {"−1.5 to 0 eV": 0.71, "−0.3 to 0 eV": 0.42, "0 to 0.3 eV": 0.38, "0 to 1.5 eV": 0.63}, "shares_at_the_fermi_level_percent": {"Se 4p": 37, "Br 4p": 34, "Ni 3d": 26, "the rest": 3}, "states_at_the_fermi_level_per_eV_per_atom_of_its_element": {"Ni 3d": 0.42, "Se 4p": 0.3, "Br 4p": 0.56}}, "structure": {"cell": {"a": 12.481, "b": 3.518, "c": 9.785, "beta": 123.22}, "sites": [["Ni", "4i", 0.2245, 0, 0.1338], ["Se", "4i", 0.1429, 0, 0.856], ["Se", "4i", 0.4077, 0, 0.8644], ["Br", "4i", 0.3315, 0, 0.4204]], "relaxed_in": "r²SCAN+rVV10", "starting_structure": "a calculated one from the Open Quantum Materials Database"}, "ground_state": {"method": "r²SCAN+rVV10", "program": "our DFT code", "energy_above_hull_meV_per_atom": 97, "magnetic_order": "none"}, "notes_on_the_results": {"notes": ["Part of Se 4p lies far down, among the s bands, which pull its lower mark down to −6.2 eV, so that isn't given as a value.", "Within 1.5 eV of the Fermi level the density of states, per eV and atom and averaged over about 0.1 eV, is highest (1.28) at +1.05 eV. It stays above half of that from +0.73 to +1.28 eV. Within 1.5 eV of the Fermi level it is lowest (0.26) at +0.35 eV.", "The remaining notes are on the crystal's structure and ground state.", "The crystal's relaxation began in space group P-1 with 8 atoms in the primitive cell, and ended within 0.03 Å of the higher symmetry of space group C2/m."]}, "run_times": {"this_property": ["Our DFT code, r²SCAN+rVV10 single point with density of states (8 atoms, 330 k-points, 1,760-point k-mesh for the density of states): 73 s on 16 vCPUs (Intel Xeon)."]}}